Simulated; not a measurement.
{"property": "capture of carriers at a defect's level", "host": "α-Al₂O₃", "formula": "Al2O3", "space_group": "R-3c", "defect": "Br on a site of O", "symbol": "Br_O", "level": "(+2/+1)", "method": "Every value is calculated by DFT, and not measured, in our plane-wave PAW DFT code. Each is under its method's name: the screened hybrid HSE06; DD-r²SCAN, which is r²SCAN with a share of 1/ε∞ = 0.322 of unscreened exact exchange; the middle-range hybrid HISS; or plain r²SCAN, whose gap is too narrow. The cell has 190 sites, on r²SCAN's lattice, with one mean-value k-point and smooth cutoffs centred on 510 eV (HSE06 and HISS) and 540 eV (DD-r²SCAN and r²SCAN). Each charge's start came from a search of many sites, shapes and spins in r²SCAN and HSE06. HSE06 relaxed those starts. To find two states that a downhill path joins, one charge's structure is then given the other charge and relaxed. Each method relaxed both states at those spins, and followed each along the line through the minima, with closed shells kept unpolarised. Lower electronic states were searched for at both minima's structures, and not at the other points. The points take a looser SCF tolerance than the default, which moved a test's energy by under 0.2 meV. Where the carrier leaves its orbital on the defect, the difference of the two curves is extended as a straight line. Levels have Kumagai and Oba's correction (Phys. Rev. B 89, 195205), and count from that method's own band edges. The ions beyond the cell are added, as a second vibration that a point charge displaces, to the relaxation energies, Huang–Rhys factors, light, barriers and cross-sections. Cross-sections follow Alkauskas, Yan and Van de Walle (Phys. Rev. B 90, 075202), on each method's anharmonic curves. All take HSE06's electron–phonon coupling with the bands within 26 meV of the edge, uncorrected for the cell's charge, and a point charge's Sommerfeld factor at HSE06's harmonic mean mass. That analysis is by our own code. There is no spin–orbit coupling, dispersion term, vibrational entropy or narrowing of the gap by vibrations.", "lab_check": {"result": "This kind missed most of the marks that were set before it was compared with measurements. Only its levels passed. The figures are HSE06's, mostly for Si, Ge and GaN, and no gate oxide or silicon nitride was checked.", "levels": "Passed in HSE06 and DD-r²SCAN, and missed in the other two. 55 of 57 were found, and missed by 0.13 eV on average (10% of the gap), and by up to 0.67. DD-r²SCAN's missed by 0.13, HISS's by 0.18 and r²SCAN's by 0.28. Differences within a host missed by 0.14 eV, which is 90% of their mean size, though those over 0.2 eV had the right sign in 93% of pairs. The only three in oxides (Ga₂O₃ and ZnO) were all about 0.4 eV too shallow (34 to 71% of their depth). HSE06's gaps of GaN and AlN are 8% too narrow, and the other hybrids' 5 to 16% too wide. Oxides' gaps may be further off.", "relaxation_energies": "Missed. 20 were too large by 0.17 eV on average (53% of the measured mean), as an offset and not a factor, and the other hybrids' were larger still. In GaN about 0.07 eV of that comes from how the measured ones are defined. Changes within a host were good to 28%, and those over 0.1 eV had the right sign in 96% of pairs. Ten phonon energies were 37% too low, largely as they leave out the ions beyond the cell.", "light": "Missed. All 16 energies were too low, by 0.45 eV on average (17%; DD-r²SCAN's missed by 12% and HISS's by 11%) and by up to 1.3 in ZnO, though changes over 0.2 eV within a host all had the right sign. Ten widths in GaN were within 11% on average, but their order was unreliable.", "cross_sections": "Missed badly. 30 of 44 got a value. The 16 that release under three times their relaxation energy were off by a median factor of 10, and by up to 10⁵. The other 14 were off by a median factor of about 6,000, and by up to 10¹⁰ or more, nearly all too low, as were all 7 at attractive centres.", "barriers": "Missed. The cross-sections' own had a value for only 11, which missed by 0.02 eV on average, or as much as their size. Of the 16 classical barriers on the curves, 8 were under 0.1 eV, and the rest were 0.12 to 2.3 eV. So a high barrier or a small cross-section here doesn't show that the real capture is slow."}, "known_error": "A random sample, of 69 levels of 25 defects, was repeated in HSE06 in a cell about twice as large, at one k-point. In gaps over 2 eV the levels moved by 0.3% of the gap on average, the relaxation energies by 1.5% of their mean and the barriers by 5% of theirs. In narrower gaps those were 1.3%, 7% and 27%, the last mostly in a few cases. Cross-sections typically moved under twofold, but at worst by over 10⁵ (in Ge). By the later, fuller set of those repeats, about one in nine distances between the minima, and one in seven Huang–Rhys factors, moved by 10% or more. Searching 26 crossings in all coordinates changed their barriers by about 20% of their mean, and lowered 5 by over 0.1 eV. In a small cell, VASP's HSE06 repeated 172 sums of the two relaxation energies to 0.3% of their mean in the wider gaps, and to 0.5% in the narrower. In one more it ended in another electronic state, and was 55% higher. A barrier that rests on an extended curve is rough. Searching 47 defects again, with three times the random moves, found a state that was over 0.1 eV lower at 5 of their 154 stable charges (3%), all in oxides.", "definitions": "Q is the mass-weighted distance along the straight line from the higher charge's minimum (x = 0) to the lower's (x = 1). A charge's relaxation energy is its energy at the other's structure above its own minimum. Its phonon energy is from the cell's curvature along Q about that minimum, and its Huang–Rhys factor counts the phonons in its relaxation. A barrier on the curves is the least classical energy at which the two states meet, with the carrier at its band's edge. Tunnelling or a crossing off the line can make a real activation energy far lower, and a repulsive centre's field adds to it. Marcus's is (released − λ)²/4λ, for the mean relaxation energy λ, where the two are within twofold. A capture is inverted if it releases more than the final charge's relaxation energy. Light's energies are vertical ones, between the level and that band's edge. They're given where they lie in the gap and both charges keep the carrier on the defect, and don't show that it glows. A width is at half height, for a Gaussian. It takes one vibration along the line for all those in the cell, and so is narrower than they would give wherever soft and stiff ones both take part. A cross-section is for direct capture by many phonons alone, into one final structure, and is the coefficient over √(3kT/m), with the density-of-states mass. It leaves out capture through excited or hydrogen-like states, other vibrations, Auger capture and light, so a real one can be far larger. The carrier is taken to be in its band, though many oxides trap holes by themselves. A host's atom between the sites, with an empty site beside it, has sometimes just swung aside by about 1 Å, with its bonds whole. A small v is a vacancy.", "notes_with_values_in_HSE06_unless_they_name_another_method": ["Some of these results are doubtful; see the notes after them."], "band_gap_eV": {"HSE06": 8.11, "DD-r²SCAN": 10.15, "HISS": 9.45, "r²SCAN": 7.15}, "level_above_valence_band_eV": {"HSE06": 1.04, "DD-r²SCAN": 2.06, "HISS": 1.51, "r²SCAN": 0.42}, "distance_between_the_minima_u½Å": {"HSE06": 1.97, "DD-r²SCAN": 1.95, "HISS": 1.96, "r²SCAN": 1.61}, "longest_move_of_an_atom_Å": {"HSE06": 0.18, "DD-r²SCAN": 0.2, "HISS": 0.2, "r²SCAN": 0.15}, "part_of_each_relaxation_energy_from_ions_beyond_the_cell_eV": 0.39, "states": [{"charge": 2, "net_spin_μB": 1, "structure_in_HSE06": "One Al lies between the sites, with 6 O at 1.80 to 2.08 Å. One Br lies on a 4-fold site of O, with 3 Al at 2.22 to 2.32 Å and 5 O at 2.53 to 2.73 Å. A 6-fold site of Al is empty, 1.54 Å from the Al and 1.70 Å from the Br. Those two atoms are 2.93 Å apart.", "relaxation_energy_eV": {"HSE06": 1.08, "DD-r²SCAN": 1.42, "HISS": 1.36, "r²SCAN": 0.8}, "phonon_energy_meV": {"HSE06": 41, "DD-r²SCAN": 49, "HISS": 48, "r²SCAN": 39}, "Huang_Rhys_factor": {"HSE06": 20.0, "DD-r²SCAN": 25.0, "HISS": 24.0, "r²SCAN": 14.0}}, {"charge": 1, "net_spin_μB": 0, "structure_in_HSE06": "One Al lies between the sites, with 6 O at 1.79 to 2.13 Å. One Br lies on a 4-fold site of O, with 3 Al at 2.20 to 2.28 Å and 6 O at 2.63 to 2.82 Å. A 6-fold site of Al is empty, 1.49 Å from the Al and 1.81 Å from the Br. Those two atoms are 2.97 Å apart.", "relaxation_energy_eV": {"HSE06": 1.34, "DD-r²SCAN": 1.59, "HISS": 1.56, "r²SCAN": 1.06}, "phonon_energy_meV": {"HSE06": 47, "DD-r²SCAN": 53, "HISS": 53, "r²SCAN": 47}, "Huang_Rhys_factor": {"HSE06": 24.0, "DD-r²SCAN": 26.0, "HISS": 26.0, "r²SCAN": 18.0}}], "electron_capture": {"reaction": "Br_O(+2) + e⁻ → Br_O(+1)", "centre": "attractive", "energy_released_eV": {"HSE06": 7.07, "DD-r²SCAN": 8.09, "HISS": 7.93, "r²SCAN": 6.73}, "barrier_on_the_curves_eV": {"HSE06": "over 2.5", "DD-r²SCAN": "over 2.5", "HISS": "over 2.5", "r²SCAN": "over 2.5"}, "Marcus's_barrier_eV": {"HSE06": "over 2.5", "DD-r²SCAN": "over 2.5", "HISS": "over 2.5", "r²SCAN": "over 2.5"}, "emitted_light_eV": {"HSE06": 5.73, "DD-r²SCAN": 6.5, "HISS": 6.37, "r²SCAN": 5.67}, "its_width_at_0_K_eV": {"HSE06": 0.7, "DD-r²SCAN": 0.75, "HISS": 0.75, "r²SCAN": 0.66}, "absorbed_light_that_frees_the_carrier_eV": {"DD-r²SCAN": 9.51, "HISS": 9.3}, "doubts_on_the_cross_section": "In HSE06 the capture releases over three times its relaxation energy, where one vibration gives far too little, and other routes usually take over. An attractive centre often captures much faster through its hydrogen-like states.", "direct_multiphonon_cross_section_at_300_K_cm²": {"HSE06": "under 1e-24", "DD-r²SCAN": "under 1e-24", "HISS": "under 1e-24", "r²SCAN": "under 1e-24"}, "in_HSE06": {"coupling_eV_per_u½Å": 0.02, "coupling_taken_at": "Br_O(+1)", "Sommerfeld_factor_at_300_K": 20.0}}, "hole_capture": {"reaction": "Br_O(+1) + h⁺ → Br_O(+2)", "centre": "repulsive", "energy_released_eV": {"HSE06": 1.04, "DD-r²SCAN": 2.06, "HISS": 1.51, "r²SCAN": 0.42}, "barrier_rests_on_an_extended_curve_in": "DD-r²SCAN and HISS", "barrier_on_the_curves_eV": {"HSE06": 0.0, "HISS": 0.01, "r²SCAN": 0.05}, "Marcus's_barrier_eV": {"HSE06": 0.01, "DD-r²SCAN": 0.05, "HISS": 0.0, "r²SCAN": 0.07}, "emitted_light_eV": {"DD-r²SCAN": 0.64, "HISS": 0.15}, "absorbed_light_that_frees_the_carrier_eV": {"HSE06": 2.38, "DD-r²SCAN": 3.65, "HISS": 3.08, "r²SCAN": 1.48}, "doubts_on_the_cross_section": "The coupling along the line is very weak, as it is where symmetry forbids it, so other vibrations, or a band just past the edge, may carry the capture.", "direct_multiphonon_cross_section_at_300_K_cm²": {"HSE06": 3.8e-21, "DD-r²SCAN": 4.7e-22, "HISS": 3e-21, "r²SCAN": 6.7e-22}, "its_range_among_the_hybrids_in_decades": 0.9, "in_HSE06": {"coupling_eV_per_u½Å": 0.0005, "coupling_taken_at": "Br_O(+2)", "Sommerfeld_factor_at_300_K": 0.0013, "coefficient_at_300_K_cm³_per_s": 3e-14, "cross_section_cm²": {"150 K": 5.4e-22, "450 K": 8.5e-21}, "its_activation_energy_near_300_K_eV": 0.06}}, "agreement_between_methods": {"the_level_lies": {"in the gap's lower half": "HSE06, DD-r²SCAN, HISS and r²SCAN"}, "the_lower_barrier_on_the_curves_is": {"the hole's": "HSE06, DD-r²SCAN, HISS and r²SCAN"}, "the_electron's_capture_is": {"inverted": "HSE06, DD-r²SCAN, HISS and r²SCAN"}, "the_hole's_capture_is": {"not inverted": "HSE06 and r²SCAN", "inverted": "DD-r²SCAN and HISS"}, "range_of_λ_among_the_hybrids_as_percent_of_its_mean": 21}, "atoms_in_HSE06": {"orbital_that_takes_the_carrier": "By Löwdin's projections at x = 0.5 and one k-point, which can make like atoms differ, it has 53% on O7 (mostly p), 20% on Br1 (mostly p) and 7% on O11 (mostly p), and 3% on the half of the atoms that is furthest from the defect.", "bonds_and_near_distances_that_change_most_Å_from_+2_to_+1": ["Br1–O7 2.53 → 2.69", "O7–Al3 2.033 → 1.894", "O9–Al3 1.858 → 1.988", "O7–Al5 1.888 → 1.760", "Al4–Br1 2.325 → 2.224", "Al5–O10 1.963 → 2.059", "O7–Al6 1.856 → 1.774"], "columns": "atom | place at x = 0, in Å from the defect's middle | move to x = 1, in Å | moments at x = 0 and 1, in μB | Bader charges likewise", "nearest_atoms": ["Al1 | 0.43 -0.01 1.39 | 0.01 -0.01 -0.04 | 0.00 0.00 | 2.58 2.58", "Br1 | -0.86 0.00 -1.24 | -0.12 0.08 -0.02 | 0.17 0.00 | -0.67 -0.84", "O1 | 2.10 -0.09 0.73 | 0.01 0.00 0.00 | 0.00 0.00 | -1.72 -1.73", "O2 | -0.31 1.53 0.81 | 0.01 0.00 0.00 | 0.00 0.00 | -1.73 -1.73", "O3 | -0.52 -1.47 0.86 | -0.01 0.00 -0.02 | 0.00 0.00 | -1.72 -1.72", "O4 | 1.14 -1.34 2.78 | 0.00 0.00 -0.01 | 0.00 0.00 | -1.74 -1.74", "O5 | -1.09 0.09 2.79 | 0.00 0.00 0.00 | 0.00 0.00 | -1.74 -1.74", "O6 | 1.27 1.29 2.77 | 0.01 0.01 0.01 | 0.00 0.00 | -1.73 -1.73", "O7 | 1.26 -1.30 -1.69 | 0.02 -0.02 0.03 | 0.60 0.00 | -1.17 -1.70", "O8 | 1.24 1.37 -1.69 | 0.02 0.01 0.04 | 0.01 0.00 | -1.68 -1.70", "Al2 | -2.16 -1.64 -0.49 | 0.02 0.01 -0.01 | 0.00 0.00 | 2.56 2.56", "Al3 | 0.61 0.11 -3.00 | 0.04 -0.09 0.15 | 0.01 0.00 | 2.57 2.57", "Al4 | -2.06 1.57 -2.46 | -0.02 0.02 0.00 | 0.01 0.00 | 2.57 2.56", "Al5 | 2.80 -1.31 -0.60 | -0.06 -0.01 -0.08 | 0.01 0.00 | 2.59 2.59", "O9 | -0.49 1.42 -3.72 | 0.00 -0.01 0.02 | 0.00 0.00 | -1.72 -1.71", "Al6 | 0.39 -2.79 -2.36 | 0.06 0.06 0.04 | 0.01 0.00 | 2.59 2.59", "O10 | 4.27 -1.35 0.70 | 0.01 -0.01 -0.01 | 0.00 0.00 | -1.72 -1.72", "O11 | 1.90 -2.73 -3.65 | 0.02 -0.05 -0.06 | 0.07 0.00 | -1.67 -1.72"]}, "curves_in_HSE06": {"columns": "x | Q in u½Å | the cell's energy in eV above its own minimum, of Br_O(+2) | of Br_O(+1). Brackets mark a point that the curve leaves out, as one charge's electrons are changing their state there or before it, and a dash one that wasn't obtained.", "points": ["-1.75 | -3.44 | 2.609 | 6.794", "-1.30 | -2.55 | 1.407 | 4.770", "-0.86 | -1.69 | 0.607 | 3.158", "-0.43 | -0.84 | 0.147 | 1.888", "0.00 | 0.00 | 0.000 | 0.944", "0.25 | 0.49 | 0.048 | 0.538", "0.50 | 0.98 | 0.188 | 0.243", "0.75 | 1.48 | 0.409 | 0.062", "1.00 | 1.97 | 0.687 | 0.000", "1.38 | 2.71 | (1.154) | 0.148", "1.76 | 3.46 | – | 0.613", "2.13 | 4.19 | – | 1.416", "2.51 | 4.93 | – | 2.619"]}, "host_crystal": {"primitive_cell_Å": ["-4.7596 0.0000 0.0000", "2.3798 -4.1219 0.0000", "-2.3798 1.3740 4.3321"], "supercell_matrix": [[-2, -3, -1], [0, 2, -1], [3, 0, -1]], "nearest_image_Å": 12.7, "means_over_directions_in_r²SCAN": {"optical_permittivity": 3.1, "static_permittivity": 10.1, "mean_longitudinal_optical_phonon_meV": 108}, "masses_of_one_band_and_valley_in_HSE06": {"electron": {"density_of_states": 0.38, "harmonic_mean": 0.38}, "hole": {"density_of_states": 2.1, "harmonic_mean": 0.9}}}, "notes_on_the_results": {"notes_with_values_in_HSE06_unless_they_name_another_method": ["Br_O(+2) is never the lowest charge (a negative U), by at least 0.45 eV: +5 and +1 are equal at 0.93 eV from the valence band's edge.", "This Br_O(+1) lies 0.57 eV above the lowest that was found at that charge, and so is metastable. The level between the two charges' lowest states is at 0.47 eV from the valence band's edge."]}, "run_times": ["HSE06 relaxation and search for lower electronic states in our DFT code, 4 runs (190 atoms): 17 to 37 s each on one H200.", "HSE06 in our DFT code: both charges' relaxations, the points of both curves, and the searches for lower electronic states (190 atoms): 122 s on one H200.", "HSE06 relaxation of the perfect supercell, and band edges in the primitive cell, in our DFT code (190 atoms): 22 s on one H200.", "HSE06 electron–phonon couplings with the band edges in our DFT code (190 atoms): 94 s on one H200.", "DD-r²SCAN in our DFT code: both charges' relaxations, the points of both curves, and the searches for lower electronic states (190 atoms): 174 s on one H200.", "DD-r²SCAN relaxation of the perfect supercell, and band edges in the primitive cell, in our DFT code (190 atoms): 14 s on one H200.", "HISS in our DFT code: both charges' relaxations, the points of both curves, and the searches for lower electronic states (190 atoms): 221 s on one H200.", "HISS relaxation of the perfect supercell, and band edges in the primitive cell, in our DFT code (190 atoms): 28 s on one H200.", "r²SCAN in our DFT code: both charges' relaxations, the points of both curves, and the searches for lower electronic states (190 atoms): 367 s on 32 vCPUs (AMD EPYC).", "r²SCAN relaxation of the perfect supercell, and band edges in the primitive cell, in our DFT code (190 atoms): 12 s on 32 vCPUs (AMD EPYC)."]}